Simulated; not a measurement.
{"formula": "Cs2SrEuSb2", "space_group": "P-4m2", "property": "effective masses", "method": {"name": "r²SCAN+rVV10 without spin–orbit coupling or phonons, as the bare bands' conductivity masses, averaged over each edge's carriers at 300 K", "program": "The DFT code and BoltzTraP2 26.3.1", "known_error": "We have no test on magnets or on bands as narrow as its holes', whose masses depend strongly on the functional, and whose real carriers often hop as small polarons."}, "notes": ["A carrier's mass is the harmonic mean over directions.", "The distance to the next band is the least at one k-point, among the states within 0.1 eV of the edge.", "Spin–orbit coupling splits a degenerate valence top, and can make the holes' density-of-states mass lighter.", "The moments are held in their order, which a real crystal may have lost at 300 K. Another order, even of nearly the same energy, can halve or double a heavy mass.", "Values are capped at 50 mₑ. A heavier mass is only rough, and the interpolation's noise can make it far too light.", "r²SCAN+rVV10 puts europium's filled 4f states too high, so the holes here may be theirs where a real crystal's aren't.", "The remaining notes are on the crystal's structure and ground state.", "r²SCAN can make the volume of a compound of divalent Eu 5% too small.", "r²SCAN puts europium's filled 4f states too high, so the real gap may be much wider than r²SCAN's.", "With spin–orbit coupling a gap in r²SCAN+rVV10 is usually too narrow, so it needn't be nearer the real one than the gap without.", "r²SCAN+rVV10 can choose the wrong magnetic order, or give one to a crystal that really has none."], "caution": "Some of these results are doubtful; see the notes after them.", "values": {"electron_mass_mₑ": 0.44, "electron_masses_by_direction_mₑ": {"in the ab plane": 0.42, "along c": 0.48}, "electron_density_of_states_mass_mₑ": 0.47, "effective_density_of_conduction_states_at_300_K_per_cm3": 8e+18, "distance_to_the_next_conduction_band_of_its_spin_eV": 0.01, "hole_mass_mₑ": "over 50", "hole_masses_by_direction_mₑ": {"in the ab plane": "over 50", "along c": "over 50"}, "hole_density_of_states_mass_mₑ": "over 50", "distance_to_the_next_valence_band_of_its_spin_eV": 0.0}, "structure": {"cell": {"a": 5.616, "c": 8.792}, "sites": [["Cs", "2g", 0, 0.5, 0.3687], ["Sr", "1a", 0, 0, 0], ["Eu", "1b", 0.5, 0.5, 0], ["Sb", "2g", 0, 0.5, 0.8051]], "relaxed_in": "r²SCAN+rVV10", "starting_structure": "a calculated one from the Open Quantum Materials Database"}, "ground_state": {"method": "r²SCAN+rVV10", "program": "dft", "energy_above_hull_meV_per_atom": 2, "magnetic_order": "antiferromagnetic"}, "notes_on_the_results": {"notes": ["Spin–orbit coupling, which is left out, takes much of r²SCAN+rVV10's gap, so the real masses may be far from these, and even several times lighter.", "Holes: 490 mₑ in the ab plane and 740 along c, with a harmonic mean of 550. Their density-of-states mass, with all bands and valleys, is 63 mₑ. Two bands of one spin meet at the edge, to within 5 meV.", "The gap of these bands, 0.69 eV, is well under HSE06's, 1.92, so their edges may be other states than the real ones, or have other shapes.", "The magnetic cell is twice as large as the crystal's primitive cell. That folds the bands, so the next band can be the same one, brought from another wavevector."]}, "run_times": {"this_property": ["r²SCAN+rVV10 single point with band energies, 7 runs (12 atoms, 96 k-points, spin-polarised): from 15 s (bands at 1 k-point) to 2.3 min (bands at 320 k-points) on 16 vCPUs, summing to 8.0 min.", "BoltzTraP2, band interpolation and Boltzmann transport (12 atoms, 24 bands, 223 irreducible k-points): 8 s on 4 vCPUs (AMD EPYC).", "Together these used 2.1 vCPU-hours."]}}